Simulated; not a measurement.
{"formula": "LaMg5Ag2", "space_group": "Immm", "property": "electron–phonon coupling and superconductivity", "method": {"name": "Harmonic phonons and their coupling to the electrons by linear response in r²SCAN, without spin–orbit coupling, and then the isotropic Eliashberg equations, with an assumed μ* of 0.13, the conventional value (arXiv:cond-mat/9604124), which we take at the phonons' root mean square energy", "program": "dft", "known_error": "In our tests on 39 superconductors it gave 0.3 to 5.5 times the measured transition temperature, and typically 1.3 times, on 20 its λ was typically 1.5 times the value inferred from experiment, and a few metals that hardly superconduct, or don't, got transitions of up to 12 K."}, "notes": ["The mesh of phonons stands for a supercell 12 Å wide. The electrons' smearing of 0.4 eV, with which the phonons were calculated, can hide a weak charge-density wave. For the sums over the Fermi surface, the phonons and their coupling were interpolated onto a much denser mesh.", "A transition temperature of zero means that none was found down to 0.1 K.", "Our own script gets the gap at 0 K, which is Δ and not 2Δ, from the isotropic transition by Mitrović's fit, the coherence length from that gap, and the penetration depth from λ and the plasma energy, as means over directions for a crystal without defects."], "caution": "Some of these results are doubtful; see the notes after them.", "structure": {"cell": {"a": 4.253, "b": 8.312, "c": 10.667}, "sites": [["La", "2a", 0, 0, 0], ["Mg", "2d", 0.5, 0, 0.5], ["Mg", "8l", 0, 0.1897, 0.3473], ["Ag", "4j", 0.5, 0, 0.241]], "relaxed_in": "r²SCAN", "starting_structure": "a calculated one from the Alexandria database"}, "values": {"electron_phonon_coupling_lambda": 0.38, "lambda_by_the_element_that_moves": {"La": 0.09, "Mg": 0.16, "Ag": 0.12}, "three_lowest_branches_share_of_lambda_percent": 35, "most_strongly_coupled_share_of_the_zone_that_gives_half_of_lambda_percent": 45, "superconducting_temperature_K": 0.13, "superconducting_temperature_at_other_mu_star_K": {"0.10": 0.34, "0.16": 0}, "superconducting_temperature_anisotropic_K": 0.14, "superconducting_temperature_by_mcmillans_formula_K": 0.16, "superconducting_temperature_by_allen_and_dynes_formula_K": 0.16, "superconducting_gap_meV": 0.02, "london_penetration_depth_nm": 45, "coherence_length_nm": 5000, "sommerfeld_coefficient_with_phonon_enhancement_mJ_per_K2_per_mol_of_formula_units": 15, "states_of_both_spins_at_fermi_level_per_eV_per_atom": 0.57, "plasma_energy_eV": 5.1, "root_mean_square_fermi_speed_1e6_m_per_s": 0.64, "coupling_weighted_logarithmic_mean_phonon_energy_meV": 11, "coupling_weighted_root_mean_square_phonon_energy_meV": 16, "lambda_times_mean_square_phonon_energy_meV2": 98, "phonon_energy_below_which_half_of_lambda_lies_meV": 11, "highest_phonon_energy_meV": 36}, "ground_state": {"method": "r²SCAN", "program": "dft", "energy_above_hull_meV_per_atom": 18, "magnetic_order": "none"}, "notes_on_the_results": {"notes": ["The anisotropic transition temperature is from equations that let the gap vary over the Fermi surface, and follow the density of states away from the Fermi level. At a quarter of that temperature, the middle 90% of the states at the Fermi level have gaps of 0.018 to 0.025 meV, a spread of 31% of their mean. With a transition under 1 K, that spread is unsure, and isn't among the values.", "With an eighth of the points on the mesh for the Fermi surface, λ comes out within 1%, and the transition within 0.1 K. The full mesh's density of states is within 3% of the converged one. The phonons' own mesh wasn't refined. At q = (0, 0.5, 0.5) and q = (0.5, 0.5, 0) in the reciprocal axes of the cell that is given, where a distortion would double the primitive cell, the phonons are merely interpolated, so an instability there could be missed."]}, "run_times": {"this_property": ["r²SCAN single point, 2 runs (8 atoms): 11 s (72 k-points) and 35 s (540 k-points) on 4 vCPUs (Intel Xeon).", "r²SCAN relaxation (8 atoms, 288 k-points, 5 steps): 12 s on 16 vCPUs (Intel Xeon).", "r²SCAN DFPT electron–phonon coupling with its ground state, Boltzmann resistivity and Eliashberg equations (8 atoms, 432 k-points, 16-point q-mesh, 8,192-point fine k- and q-mesh): 59 min on 60 vCPUs (Intel Xeon).", "Together these used 59 vCPU-hours."]}}